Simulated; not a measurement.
{"formula": "C12H8Br2CoN4", "space_group": "Pnnm", "property": "Bader charges", "method": {"name": "r²SCAN+rVV10, with Bader's analysis of the density", "program": "our DFT code", "known_error": "In our tests on over 100 crystals, our DFT code's and VASP's mean charges of an element differed by 0.01 e in the median, and by about 0.3 e at most, in perchlorates, where our DFT code's match a calculation with all the electrons."}, "notes": ["Sites are numbered by element in the order of the structure's list, and are given only where an element's atoms differ by 0.05 e or more.", "A Bader charge is not an oxidation state: in a salt it's usually smaller, and in an alloy it also counts how the atoms share the space.", "Our own script averages the atoms' charges, and gives any maximum of the density on a bond between two like atoms of a non-metal or metalloid to those atoms.", "The remaining notes are on the crystal's structure and ground state.", "Without a U, the gap in r²SCAN+rVV10 of a compound with moments on an open d shell can be several times too narrow.", "r²SCAN+rVV10 can choose the wrong magnetic order, or give one to a crystal that really has none."], "caution": "The crystal's structure or ground state is in some doubt; see the notes after the results.", "values": {"mean_charges_e": {"Co": 1.19, "C": 0.36, "N": -1.29, "H": 0.11, "Br": -0.62}, "charges_of_unlike_sites_e": {"C1": 0.54, "C2": 0.02, "C3": 0.56, "C4": 0.07, "C5": 0.01, "C6": 0.95, "N1": -1.33, "N2": -1.24, "H1": 0.15, "H2": 0.09, "H3": 0.11, "H4": 0.1}, "mean_basin_volumes_Å3": {"Co": 10.7, "C": 10.7, "N": 18.5, "H": 5.8, "Br": 33.0}}, "structure": {"cell": {"a": 7.183, "b": 26.596, "c": 3.701}, "sites": [["Co", "2a", 0, 0, 0], ["C", "4g", 0.0587, 0.1128, 0], ["C", "4g", 0.1478, 0.1589, 0], ["C", "4g", 0.3356, 0.0695, 0], ["C", "4g", 0.3421, 0.1592, 0], ["C", "4g", 0.4375, 0.1135, 0], ["C", "4g", 0.4445, 0.2051, 0], ["N", "4g", 0.1492, 0.0687, 0], ["N", "4g", 0.4663, 0.7587, 0], ["H", "4g", 0.0694, 0.1935, 0], ["H", "4g", 0.0916, 0.8894, 0], ["H", "4g", 0.4052, 0.0334, 0], ["H", "4g", 0.4122, 0.8882, 0], ["Br", "4g", 0.2784, 0.4665, 0]], "relaxed_in": "r²SCAN+rVV10", "starting_structure": "a measured one from the Crystallography Open Database"}, "ground_state": {"method": "r²SCAN+rVV10", "program": "our DFT code", "energy_above_hull_meV_per_atom": 291, "magnetic_order": "ferromagnetic", "kind_of_order_is_decided_in_this_method": false}, "notes_on_the_results": {"notes": ["The basins leave out 8% of the cell, where the density is under 0.001 electrons per bohr³.", "The remaining notes are on the crystal's structure and ground state.", "The magnetic order is undecided, since the lowest states are too close to rank with confidence."]}, "run_times": {"this_property": ["Our DFT code, r²SCAN+rVV10 single point with Bader charges (54 atoms, 100 k-points, spin-polarised): 2.2 min on 16 vCPUs (Intel Xeon)."]}}